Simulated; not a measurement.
{"material": "Hf0.5Zr0.5O2 with La on 12.5% of the cation sites and compensating vacancies on 3.12% of the O sites, as a (001) film at -2% biaxial strain", "series": ["Hf0.5Zr0.5O2 with 2n La on cation sites and n anion vacancies, in a cell of 32 formula units, as a (001) film at -2% strain: the number n changes", "Hf0.5Zr0.5O2 with 4 X on cation sites and 2 anion vacancies, in a cell of 32 formula units, as a (001) film at -2% strain: the element X changes", "Hf0.5Zr0.5O2 with 4 La on cation sites and 2 anion vacancies, in a cell of 32 formula units, as a (001) film: the strain changes", "Fluorite oxides with 4 La on cation sites and 2 anion vacancies, in a cell of 32 formula units, as a (001) film at -2% strain: the host changes"], "method": "Plane-wave PAW DFT in our DFT code, with static nuclei, in a neutral periodic cell of 32 formula units, Hf14Zr14La4O62. Structures were searched with the learned potential PET-MAD, which also proposed the steps, and relaxed on r²SCAN+rVV10's forces at the k-point (¼, ¼, ¼). Values in r²SCAN, PBEsol and LDA are each relaxed again in that functional, on its own lattice, and HSE06's are single points on the r²SCAN+rVV10 structures. Energies, gaps and charges are taken on four k-points that include Γ, after a search for lower electronic states, which also tries spin in the main method, and in the others if the gap is narrow. A gap is between the last filled and the first empty level there, a defect's included. The smooth cutoff is centred at 570 eV, or 510 eV in HSE06. The film is a bulk cell with no surfaces, whose plane is held at this strain from the same composition's stress-free polar phase (positive is tensile). It can stretch and shear out of that plane. The polar phase's long axis is a, its polar and spacer layers alternate along b, and its polar axis is c. Space groups are those of the pure oxides. Each phase was tested for a plateau by relaxing its atoms further, towards 0.001 eV/Å, and then its cell if they moved, and any fall of over 0.5 meV per formula unit was kept. The cations are in one fixed quasi-random arrangement. Coordinations are Hoppe's effective ones, with their weighted bond lengths. PET-MAD tried each compensating vacancy or guest anion on each site in turn, separately in each stress-free phase. With several such vacancies that reaches only a few of their arrangements, so a phase's lowest one may lie several to tens of meV per formula unit under the one that is given. The search for the tetragonal phase leans against forms in which Hf and Zr lose their eighth bond, and of two searches for a sevenfold phase, one that keeps it whole is preferred to one that half collapses. Each rival phase is clamped to the same plane, in the lowest of the orientations that fit it best. The polar phase has the film's named orientation, and is listed again in its own lowest one, which is the fair match for its rivals. Lattices are in the first one's axes. The orientations that are tried follow the pure phase's shape and symmetry, so with dopants or vacancies an untried one can lie lower. The other methods keep the main one's orientations, which needn't be their lowest, as the functionals differ in how far they favour a denser one. A phase that wasn't found may last in an orientation that fits less well. Two cells' levels are lined up by the mean electrostatic potential at their O atoms. There is no vibrational, surface or interface energy.", "known_errors": ["The checks against measurements give mean differences, for r²SCAN+rVV10 unless another method is named. Our marks were set beforehand. A value's is in brackets, and changes between compositions or stresses have to be within 50% of their size, with 80% going the right way.", "The polar phase's lattice constants, against measured ones of HfO2 with Ce, Y or Zr and of ZrO2: 0.6% off on 16 values (mark 1%). This met our marks.", "The HSE06 gap, against a film of Hf0.5Zr0.5O2: 6% too high on 1 value (mark 10%). This met our marks.", "The tetragonal phase's energy over the monoclinic's at 0 K, against the heats of that change in hot HfO2 and ZrO2: 28% too high on 2 values (mark 30%); the change is 98% off. This missed our marks.", "Whether the dopants with which one lab found a high remanent polarisation (Y, La, Sr, Ba, Nd, Sm and Er) favour polar over monoclinic HfO2, at 6.25%, more than those with a low one (Al, Ga, In, Mg, Co and Ni): 42 of 42 pairs go the right way. This met our marks. The order within either group wasn't tested.", "Which way HfO2's phases move with more Y, Sr, Ba, Mg or Ce, against experiment: 5 of 6 go the right way. This met our marks. The wrong one is Mg's.", "Other dopants weren't checked, nor the effects of vacancies or strain.", "VASP's r²SCAN+rVV10 differs by 6% on 23 energies (of 36 meV per formula unit on average).", "In undoped crystals, on 33 energies (of 47 meV per formula unit on average), the differences from the RPA are 6% for r²SCAN+rVV10, 33% for r²SCAN, 13% for PBEsol, 35% for LDA and 50% for HSE06.", "A doped cell's stress-free phases are searched twice, the second time harder. So a lower form may remain.", "Another quasi-random arrangement of the dopants changed 84 energies between phases by 24% on average, and 28 meV per formula unit at most."], "doubts": ["Some of these results are doubtful; see the notes after them."], "energy_over_the_monoclinic_phase_meV_per_formula_unit": {"antipolar orthorhombic (Pbca)": {"r²SCAN+rVV10": -47.6, "r²SCAN": -27.0, "PBEsol": -30.0, "LDA": -50.1, "HSE06": -20.8, "methods_agree_on_the_sign": "yes"}, "tetragonal (P4₂/nmc)": {"r²SCAN+rVV10": -48.0, "r²SCAN": -28.0, "PBEsol": -36.4, "LDA": -65.3, "HSE06": -25.7, "methods_agree_on_the_sign": "yes"}, "best-oriented polar": {"r²SCAN+rVV10": -37.9, "r²SCAN": -20.6, "PBEsol": -23.1, "LDA": -40.6, "HSE06": -16.6, "methods_agree_on_the_sign": "yes"}}, "lowest_of_these": {"r²SCAN+rVV10": "tetragonal or antipolar (within 2 meV)", "r²SCAN": "tetragonal or antipolar (within 2 meV)", "PBEsol": "tetragonal", "LDA": "tetragonal", "HSE06": "tetragonal"}, "phases": {"polar orthorhombic (Pca2₁)": {"search": "PET-MAD relaxed 17 starts, of which 16 kept this phase, and r²SCAN+rVV10 refined 2.", "not_found": "In r²SCAN+rVV10 it distorted past our own limits for counting it as that phase, or changed its variant. It ended 0.45 Å rms from the pure polar phase, with 12 atoms over 0.7 Å from its sites, and 35% of the way to the antipolar phase. That end lies at -30.7 meV per formula unit from the monoclinic phase."}, "monoclinic (P2₁/c)": {"search": "PET-MAD relaxed 20 starts, of which 18 kept this phase, and r²SCAN+rVV10 refined 2.", "r²SCAN+rVV10": {"a_b_c_A": [5.182, 5.009, 5.435], "angles_deg": [97.0, 90.2, 90.0], "volume_per_cation_site_A3": 35.01, "by_element": {"La": {"coordination": 6.5, "bond_A": 2.379, "bader_charge_e": 2.14}, "Hf": {"coordination": 6.3, "bond_A": 2.103, "bader_charge_e": 2.7}, "Zr": {"coordination": 6.4, "bond_A": 2.12, "bader_charge_e": 2.67}, "O": {"coordination": 3.2, "bond_A": 2.124, "bader_charge_e": -1.35}}, "mean_stress_in_the_plane_GPa": -8.6}, "r²SCAN": {"a_b_c_A": [5.202, 5.023, 5.457], "angles_deg": [97.1, 90.2, 90.0]}, "PBEsol": {"a_b_c_A": [5.173, 5.004, 5.433], "angles_deg": [97.4, 90.2, 90.0]}, "LDA": {"a_b_c_A": [5.123, 4.966, 5.384], "angles_deg": [97.2, 90.1, 90.0]}, "gap_eV": {"r²SCAN+rVV10": 4.18, "r²SCAN": 4.2, "PBEsol": 3.66, "LDA": 3.65, "HSE06": 5.28}, "lowest_sites_found": [{"what": "anion vacancy", "bonded_sites": ["Hf", "La", "Zr"], "nearest_dopant_A": 2.1, "nearest_vacancy_A": 5.5}, {"what": "anion vacancy", "bonded_sites": ["Hf", "Hf", "Zr"], "nearest_dopant_A": 3.5, "nearest_vacancy_A": 5.5}]}, "antipolar orthorhombic (Pbca)": {"search": "PET-MAD relaxed 17 starts, of which 17 kept this phase, and r²SCAN+rVV10 refined 1.", "r²SCAN+rVV10": {"a_b_c_A": [5.182, 5.009, 5.314], "angles_deg": [90.3, 89.6, 90.0], "volume_per_cation_site_A3": 34.48, "by_element": {"La": {"coordination": 7.0, "bond_A": 2.421, "bader_charge_e": 2.15}, "Hf": {"coordination": 6.6, "bond_A": 2.127, "bader_charge_e": 2.72}, "Zr": {"coordination": 6.5, "bond_A": 2.138, "bader_charge_e": 2.67}, "O": {"coordination": 3.2, "bond_A": 2.144, "bader_charge_e": -1.35}}, "mean_stress_in_the_plane_GPa": -1.4}, "r²SCAN": {"a_b_c_A": [5.202, 5.023, 5.325], "angles_deg": [90.4, 89.6, 90.0]}, "PBEsol": {"a_b_c_A": [5.173, 5.004, 5.303], "angles_deg": [90.4, 89.6, 90.0]}, "LDA": {"a_b_c_A": [5.123, 4.966, 5.262], "angles_deg": [90.3, 89.7, 90.0]}, "gap_eV": {"r²SCAN+rVV10": 4.26, "r²SCAN": 4.27, "PBEsol": 3.76, "LDA": 3.73, "HSE06": 5.36}, "lowest_sites_found": [{"what": "anion vacancy", "bonded_sites": ["Hf", "La", "Zr"], "nearest_dopant_A": 2.0, "nearest_vacancy_A": 6.6}, {"what": "anion vacancy", "bonded_sites": ["Hf", "Hf", "La"], "nearest_dopant_A": 2.0, "nearest_vacancy_A": 6.6}]}, "tetragonal (P4₂/nmc)": {"search": "PET-MAD relaxed 19 starts, of which 19 kept this phase, and r²SCAN+rVV10 refined 4.", "r²SCAN+rVV10": {"a_b_c_A": [5.182, 5.009, 5.227], "angles_deg": [89.2, 90.4, 90.0], "volume_per_cation_site_A3": 33.92, "by_element": {"La": {"coordination": 7.6, "bond_A": 2.431, "bader_charge_e": 2.14}, "Hf": {"coordination": 6.6, "bond_A": 2.126, "bader_charge_e": 2.72}, "Zr": {"coordination": 6.6, "bond_A": 2.138, "bader_charge_e": 2.69}, "O": {"coordination": 3.3, "bond_A": 2.149, "bader_charge_e": -1.36}}, "mean_stress_in_the_plane_GPa": -6.4, "rms_shift_from_the_pure_phase_A": 0.34, "share_of_Hf_and_Zr_with_eight_bonds_of_those_that_vacancies_allow": 0.43}, "r²SCAN": {"a_b_c_A": [5.202, 5.023, 5.244], "angles_deg": [89.2, 90.3, 90.0]}, "PBEsol": {"a_b_c_A": [5.173, 5.004, 5.212], "angles_deg": [89.3, 90.4, 90.0]}, "LDA": {"a_b_c_A": [5.123, 4.966, 5.164], "angles_deg": [89.3, 90.4, 90.0]}, "gap_eV": {"r²SCAN+rVV10": 4.31, "r²SCAN": 4.36, "PBEsol": 3.84, "LDA": 3.81, "HSE06": 5.45}, "lowest_sites_found": [{"what": "anion vacancy", "bonded_sites": ["Zr", "Zr", "Zr", "Zr"], "nearest_dopant_A": 4.2, "nearest_vacancy_A": 6.3}, {"what": "anion vacancy", "bonded_sites": ["Hf", "Hf", "Zr", "Zr"], "nearest_dopant_A": 4.1, "nearest_vacancy_A": 6.3}]}, "best-oriented polar": {"search": "PET-MAD relaxed 18 starts, of which 18 kept this phase, and r²SCAN+rVV10 refined 1.", "r²SCAN+rVV10": {"a_b_c_A": [5.182, 5.009, 5.323], "volume_per_cation_site_A3": 34.54, "by_element": {"La": {"coordination": 7.1, "bond_A": 2.425, "bader_charge_e": 2.15}, "Hf": {"coordination": 6.6, "bond_A": 2.126, "bader_charge_e": 2.72}, "Zr": {"coordination": 6.2, "bond_A": 2.125, "bader_charge_e": 2.67}, "O": {"coordination": 3.2, "bond_A": 2.138, "bader_charge_e": -1.35}}, "mean_stress_in_the_plane_GPa": -3.0}, "r²SCAN": {"a_b_c_A": [5.202, 5.023, 5.338], "angles_deg": [90.0, 90.2, 90.0]}, "PBEsol": {"a_b_c_A": [5.173, 5.004, 5.311], "angles_deg": [90.1, 90.2, 90.0]}, "LDA": {"a_b_c_A": [5.123, 4.966, 5.266]}, "gap_eV": {"r²SCAN+rVV10": 4.3, "r²SCAN": 4.35, "PBEsol": 3.81, "LDA": 3.73, "HSE06": 5.42}}, "non-polar orthorhombic (Pbcn)": {"not_found": "It wasn't found without stress, so it wasn't tried as a film."}}, "r²SCAN+rVV10_structure_of_the_polar_start's_end": {"cell_A": [[10.363, 0.0, 0.0], [0.0, 10.019, 0.0], [-0.065, 0.074, 10.475]], "fractional_positions": {"La": "0.0331 0.9872 0.0201; 0.2510 0.4950 0.2449; 0.5013 0.4777 0.5092; 0.5192 0.7676 0.7419", "Hf": "0.9995 0.0125 0.4871; 0.9839 0.2441 0.7471; 0.0147 0.5142 0.5052; 0.9770 0.7389 0.2575; 0.2565 0.2464 0.4977; 0.2639 0.7449 0.4934; 0.5166 0.2338 0.2678; 0.4841 0.2143 0.7548; 0.5144 0.5083 0.9893; 0.4985 0.7345 0.2598; 0.7537 0.9959 0.7770; 0.7664 0.2390 0.9989; 0.7627 0.2447 0.5053; 0.7668 0.7392 0.9979", "Zr": "0.9818 0.2497 0.2509; 0.0184 0.5091 0.0141; 0.0004 0.7470 0.7593; 0.2359 0.0060 0.2712; 0.2191 0.0083 0.7264; 0.2681 0.2321 0.9907; 0.2484 0.5195 0.7363; 0.2670 0.7412 0.9879; 0.5046 0.0051 0.0132; 0.4805 0.9947 0.5038; 0.7523 0.0076 0.2462; 0.7332 0.5062 0.2412; 0.7673 0.5035 0.7724; 0.7554 0.7233 0.5113", "O": "0.1422 0.1721 0.1385; 0.1158 0.1594 0.3784; 0.1128 0.1530 0.6165; 0.1313 0.1543 0.8636; 0.0433 0.4311 0.2036; 0.1804 0.4253 0.4618; 0.0787 0.4124 0.6932; 0.2027 0.4181 0.0122; 0.1119 0.6879 0.1149; 0.1098 0.6610 0.3833; 0.1383 0.6583 0.6269; 0.1241 0.6194 0.8737; 0.0528 0.9278 0.2471; 0.1702 0.9246 0.4555; 0.0398 0.9167 0.6602; 0.1666 0.8661 0.8587; 0.3977 0.1526 0.1257; 0.3696 0.1179 0.3805; 0.3619 0.1216 0.6212; 0.3663 0.0856 0.8695; 0.3854 0.3483 0.3626; 0.3478 0.3588 0.6591; 0.4242 0.3396 0.9059; 0.3910 0.6401 0.1201; 0.3737 0.6287 0.3765; 0.3736 0.6250 0.6234; 0.3747 0.5994 0.8729; 0.2680 0.9156 0.1026; 0.3777 0.8712 0.3554; 0.3423 0.8772 0.6298; 0.4297 0.8422 0.9341; 0.6463 0.1410 0.1360; 0.6214 0.0978 0.3954; 0.6196 0.1418 0.8907; 0.5396 0.4042 0.1570; 0.6604 0.3553 0.3702; 0.5994 0.2820 0.6156; 0.6732 0.3966 0.9145; 0.6346 0.6401 0.1223; 0.6279 0.6289 0.3661; 0.6536 0.5854 0.6359; 0.6367 0.6333 0.8836; 0.5731 0.9072 0.1878; 0.5859 0.8274 0.4992; 0.5791 0.0190 0.6822; 0.6643 0.9009 0.9308; 0.8834 0.1155 0.1301; 0.8633 0.1206 0.3716; 0.8592 0.1013 0.6230; 0.8718 0.1237 0.8740; 0.8157 0.3497 0.1563; 0.9212 0.3496 0.4345; 0.8303 0.3490 0.6675; 0.9309 0.3584 0.9146; 0.8769 0.6102 0.1271; 0.8676 0.6013 0.3774; 0.8986 0.6161 0.6322; 0.8831 0.6160 0.8852; 0.8322 0.8523 0.1525; 0.8717 0.8623 0.4153; 0.7753 0.8252 0.6826; 0.9000 0.8608 0.8924"}}, "notes_on_the_results": {"doubts": ["The cell that is listed as tetragonal is so only on average. It has distorted with the cell's own period, and only 43% of the Hf and Zr that could have eight bonds keep them. An undistorted tetragonal phase would lie higher."]}, "run_times": ["one phase's search with PET-MAD, and its r²SCAN+rVV10 relaxations in our DFT code, 3 runs (94 atoms): 1,320 to 1,995 s each on 4 vCPUs (AMD EPYC).", "one phase's search with PET-MAD, and its r²SCAN+rVV10 relaxations in our DFT code, 7 runs (94 atoms): 1,019 to 6,401 s each on 8 vCPUs (AMD EPYC, Intel Xeon).", "tighter r²SCAN+rVV10 relaxations of the phases in our DFT code, 5 runs (94 atoms): 60 to 232 s each on 8 vCPUs (AMD EPYC 9755, Intel Xeon).", "one phase's r²SCAN+rVV10 relaxations in our DFT code as a clamped film, with starts and steps from PET-MAD, 5 runs (94 atoms): 174 to 535 s each on 8 vCPUs (AMD EPYC 9755, Intel Xeon, Intel Xeon 6975P-C).", "r²SCAN+rVV10 single points in our DFT code, with a search for lower electronic states and Bader charges (94 atoms): 909 s on 8 vCPUs (AMD EPYC 9755).", "the phases, bands and saddle relaxed again in r²SCAN, in our DFT code, with steps from PET-MAD (94 atoms): 405 s on 8 vCPUs (AMD EPYC 9755).", "tighter r²SCAN relaxations of the phases in our DFT code (94 atoms): 353 s on 8 vCPUs (AMD EPYC 9755).", "r²SCAN single points in our DFT code, with a search for lower electronic states (94 atoms): 402 s on 8 vCPUs (AMD EPYC 9755).", "the phases, bands and saddle relaxed again in PBEsol, in our DFT code, with steps from PET-MAD (94 atoms): 290 s on 8 vCPUs (AMD EPYC 9755).", "tighter PBEsol relaxations of the phases in our DFT code (94 atoms): 237 s on 8 vCPUs (AMD EPYC 9755).", "PBEsol single points in our DFT code, with a search for lower electronic states (94 atoms): 133 s on 8 vCPUs (Intel Xeon 6975P-C).", "the phases, bands and saddle relaxed again in LDA, in our DFT code, with steps from PET-MAD (94 atoms): 356 s on 8 vCPUs (AMD EPYC 9755).", "tighter LDA relaxations of the phases in our DFT code (94 atoms): 261 s on 8 vCPUs (AMD EPYC 9755).", "LDA single points in our DFT code, with a search for lower electronic states (94 atoms): 120 s on 8 vCPUs (Intel Xeon 6975P-C).", "HSE06 single points in our DFT code, with a search for lower electronic states (94 atoms): 37 s on one H100."]}